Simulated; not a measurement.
{"series": "Adatoms on one layer of pseudomorphic Ir on Ru(0001)", "what_changes": "the adatom", "about": "These values are gathered from the members' own records, and the series may have further members that aren't given here. A pair of members is compared in the methods that have both. The methods disagree on it if two put it in opposite orders, each by more than any stated margin, and it's otherwise too close to tell if one is within that margin. Signs are counted likewise. A percentage is null where the mean size is within the margin. Agreement between methods doesn't show that they're right.", "quantities": [{"quantity": "barrier for hopping, in the easiest direction, in eV", "methods_and_checks": ["Plane-wave PAW in the DFT code. Sites and paths were searched on a learned potential that was corrected to each member's first method, and were converged in every semilocal one, while any hybrid's values are single points. A barrier for hopping is the highest saddle on the lowest route that was found from the adatom's lowest site to a copy of it, less that site's energy. On flat faces, mostly of metals, r²SCAN+rVV10's barriers have a median error of 26% against 87 measurements, which misses our mark of 20%. No strained, capped, alloyed or partly covered metal was among them."], "members": [{"member": "Co", "r²SCAN+rVV10": 0.18, "PBEsol": 0.3, "RPBE": 0.225}, {"member": "Cu", "r²SCAN+rVV10": 0.135, "PBEsol": 0.136, "RPBE": 0.111}, {"member": "Mo", "r²SCAN+rVV10": 0.612, "PBEsol": 0.615, "RPBE": 0.591}, {"member": "Ru", "note": "Its own record lists a doubt.", "r²SCAN+rVV10": 0.252, "PBEsol": 0.373, "RPBE": 0.289}, {"member": "W", "r²SCAN+rVV10": 0.697, "PBEsol": 0.697, "RPBE": 0.677}, {"member": "Ir", "r²SCAN+rVV10": 0.358, "PBEsol": 0.382, "RPBE": 0.354}], "agreement": {"margin": 0.02, "all methods": {"on_each_member's_sign": {"agree": 6, "disagree": 0}, "on_each_pair's_order": {"agree": 14, "disagree": 0, "too_close_to_tell": 1}}, "PBEsol against r²SCAN+rVV10": {"on_each_member's_sign": {"agree": 6, "disagree": 0}, "on_each_pair's_order": {"agree": 14, "disagree": 0, "too_close_to_tell": 1}, "mean_difference": 0.0448, "mean_absolute_difference_as_percent_of_the_mean_size": 12.0, "mean_absolute_difference_in_changes_between_members_as_percent_of_their_mean_size": 23.3}, "RPBE against r²SCAN+rVV10": {"on_each_member's_sign": {"agree": 6, "disagree": 0}, "on_each_pair's_order": {"agree": 15, "disagree": 0}, "mean_difference": 0.00217, "mean_absolute_difference_as_percent_of_the_mean_size": 6.8, "mean_absolute_difference_in_changes_between_members_as_percent_of_their_mean_size": 12.7}}}, {"quantity": "adsorption energy, in eV", "methods_and_checks": ["Plane-wave PAW in the DFT code. Sites and paths were searched on a learned potential that was corrected to each member's first method, and were converged in every semilocal one, while any hybrid's values are single points. An adsorption energy is from the clean slab and the free atom, and is negative where the atom binds. Against 26 measured adsorption energies of metal atoms, nearly all on metals, r²SCAN+rVV10's median error is 26% (0.53 eV; always guessing the measured median gives 15%), and it binds too strongly in 21. That misses our mark of 10%."], "members": [{"member": "Co", "r²SCAN+rVV10": -3.995, "PBEsol": -4.593, "RPBE": -3.392}, {"member": "Cu", "r²SCAN+rVV10": -3.567, "PBEsol": -3.504, "RPBE": -2.694}, {"member": "Mo", "r²SCAN+rVV10": -4.751, "PBEsol": -5.817, "RPBE": -4.583}, {"member": "Ru", "note": "Its own record lists a doubt.", "r²SCAN+rVV10": -4.899, "PBEsol": -5.659, "RPBE": -4.298}, {"member": "W", "r²SCAN+rVV10": -6.559, "PBEsol": -7.374, "RPBE": -6.116}, {"member": "Ir", "r²SCAN+rVV10": -5.368, "PBEsol": -6.116, "RPBE": -4.725}], "agreement": {"margin": 0.02, "all methods": {"on_each_member's_sign": {"agree": 6, "disagree": 0}, "on_each_pair's_order": {"agree": 14, "disagree": 1}}, "PBEsol against r²SCAN+rVV10": {"on_each_member's_sign": {"agree": 6, "disagree": 0}, "on_each_pair's_order": {"agree": 14, "disagree": 1}, "mean_difference": -0.654, "mean_absolute_difference_as_percent_of_the_mean_size": 13.9, "mean_absolute_difference_in_changes_between_members_as_percent_of_their_mean_size": 32.8}, "RPBE against r²SCAN+rVV10": {"on_each_member's_sign": {"agree": 6, "disagree": 0}, "on_each_pair's_order": {"agree": 14, "disagree": 1}, "mean_difference": 0.555, "mean_absolute_difference_as_percent_of_the_mean_size": 11.4, "mean_absolute_difference_in_changes_between_members_as_percent_of_their_mean_size": 21.5}}}]}